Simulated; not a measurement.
{"formula": "Y2CrVO8", "space_group": "F222", "property": "dielectric response", "method": {"name": "r²SCAN+U (U = 1 eV on Cr and 1 eV on V) finite displacements for the vibrations and the Born charges, by forces and Berry phases, and HSE06 perturbation theory for the electronic permittivity, at 0 K, in its magnetic order", "program": "dft", "known_error": "In our tests of this method on magnetic insulators in which HSE06 gave a value, most of them with a U, the electronic permittivity was typically 5% from the measured one (12 crystals, whose mean errors reached 10%), and the static one typically 7% (15, many measured at room temperature, whose mean errors reached 21%)."}, "notes": ["Perturbation theory here doesn't take r²SCAN with spin, so the electronic permittivity is HSE06's, on the same structure.", "The indices and the reflectance, at normal incidence, hold well below the gap and above the vibrations, and the polarisability is by Clausius and Mossotti's relation. A single permittivity is a mean over directions, and the single index and the reflectance follow from the mean electronic permittivity. The principal indices are listed lowest first, and the birefringence is their spread.", "Tensors have x along a and y in the plane of a and b, and a Born tensor is that of the atom at its site's listed position, with a row for each direction of the field. An element's sites are numbered in the structure's order.", "The listed frequencies are harmonic, at Γ and transverse, with each degenerate set given once. Stability away from Γ wasn't calculated.", "The static permittivity is for a cell that keeps its shape, so it leaves out any part from a piezoelectric strain.", "The remaining notes are on the crystal's structure and ground state.", "r²SCAN+U can choose the wrong magnetic order, or give one to a crystal that really has none.", "With a U, an order of the d orbitals can distort a crystal far more than it really does."], "caution": "Some of these results are doubtful; see the notes after them.", "values": {"static_permittivity": 12.3, "electronic_permittivity": 3.89, "ionic_permittivity": 8.38, "refractive_index": 1.97, "principal_refractive_indices": [1.898, 1.907, 2.104], "birefringence": 0.206, "reflectance_below_the_gap": 0.107, "electronic_polarisability_Å3_per_formula_unit": 18.6, "static_permittivity_tensor": [[17.8, 0, 0], [0, 9.06, 0], [0, 0, 9.93]], "electronic_permittivity_tensor": [[4.43, 0, 0], [0, 3.6, 0], [0, 0, 3.64]], "born_charges_e": [{"site": "Y1", "mean": 4.39, "tensor": [[4.99, 0, 0], [0, 4.15, 0], [0, 0, 4.04]]}, {"site": "Y2", "mean": 4.45, "tensor": [[4.91, 0, 0], [0, 4.05, 0], [0, 0, 4.37]]}, {"site": "Cr", "mean": 3.86, "tensor": [[5.17, 0, 0], [0, 2.74, 0], [0, 0, 3.69]]}, {"site": "V", "mean": 3.85, "tensor": [[4.77, 0, 0], [0, 3.41, 0], [0, 0, 3.38]]}, {"site": "O1", "mean": -2.07, "tensor": [[-2.44, -0.83, 0.84], [-0.86, -1.89, 1.08], [0.83, 1.06, -1.88]]}, {"site": "O2", "mean": -2.07, "tensor": [[-2.52, -0.79, 0.79], [-0.76, -1.7, 1.0], [0.86, 1.07, -1.99]]}], "infrared_active_frequencies_cm-1": [90, 134, 135, 156, 165, 168, 183, 198, 199, 223, 255, 256, 266, 267, 274, 296, 317, 382, 394, 410, 477, 754, 796, 806, 827, 833, 865], "permittivity_that_each_adds": [0.01, 0.0, 0.05, 0.11, 0.0, 0.05, 0.01, 1.12, 0.94, 3.73, 0.03, 0.0, 0.03, 0.51, 0.28, 0.0, 0.0, 0.01, 0.0, 0.04, 0.0, 0.46, 0.36, 0.39, 0.17, 0.06, 0.02], "other_optical_frequencies_cm-1": [251, 338, 378, 456, 881, 910], "highest_polar_longitudinal_frequency_cm-1": 963}, "structure": {"cell": {"a": 6.266, "b": 10.028, "c": 10.113}, "sites": [["Y", "4a", 0, 0, 0], ["Y", "4c", 0.25, 0.25, 0.25], ["Cr", "4b", 0, 0, 0.5], ["V", "4d", 0.25, 0.25, 0.75], ["O", "16k", 0.0752, 0.1568, 0.8407], ["O", "16k", 0.1731, 0.0953, 0.4125]], "relaxed_in": "r²SCAN+U (U = 1 eV on Cr and 1 eV on V)", "starting_structure": "a calculated one, made by putting other elements into a structure from the Materials Project or the Crystallography Open Database and relaxing it with the learned potential PET-OMat"}, "ground_state": {"method": "r²SCAN+U", "program": "dft", "energy_above_hull_meV_per_atom": 1, "magnetic_order": "ferromagnetic", "kind_of_order_is_decided_in_this_method": false}, "notes_on_the_results": {"notes": ["Of the 8.38 that the ions add to the mean permittivity, 3.73 comes from the vibration at 223 cm⁻¹ (kinetic energy 49% Y and 48% O), 1.12 from that at 198 cm⁻¹ (44% Y, 33% O, 13% Cr and 10% V) and 0.94 from that at 199 cm⁻¹ (39% Y, 38% O, 12% Cr and 11% V). The lowest vibration that adds 0.1 or more is at 156 cm⁻¹ (83% Y), and adds 0.11. The polar vibrations' mean frequency, weighted by what each adds and taken over inverse squares, is 237 cm⁻¹.", "The lowest optical vibration's kinetic energy is 100% O, and the highest one's 100% O.", "Where the gap without exact exchange is narrow or closed, as it is here, HSE06's electronic permittivity can be far off.", "For comparison, the crystal was relaxed again and calculated wholly in PBEsol, with a U of 2.8 eV on Cr and 2.4 eV on V. Its volume there is 1.2% smaller. Its gap on the k-mesh is then 0.40 eV. That gives a mean electronic permittivity of 4.73 and a static one of 13.4, with the lowest vibration at 86 cm⁻¹. That relaxation, and any run in PBEsol with phonons or Berry phases, count in this record's times, but not in its values.", "The remaining notes are on the crystal's structure and ground state.", "The crystal's relaxation began in space group I-4m2 with 12 atoms in the primitive cell, and didn't keep that symmetry.", "The magnetic order is undecided, since the lowest states are too close to rank with confidence.", "The gap depends on the order: in r²SCAN+U and on the same k-points, another state, with opposed spins and no net moment, has a gap that is 0.15 eV wider.", "In our tests on oxides of tetravalent or pentavalent Cr, so narrow a gap in r²SCAN with a U was typically a quarter of HSE06's. So it may be several times too narrow, though the only one that we could set against measurement was too wide."]}, "run_times": {"this_property": ["r²SCAN+U finite-difference Γ-point phonons with their ground state (12 atoms, 240 k-points, spin-polarised): 5.4 min on 16 vCPUs (AMD EPYC).", "r²SCAN+U single point with Berry-phase polarisation, 21 runs (12 atoms, 7×7×7 k-mesh, spin-polarised): 18 to 55 s each on 16 vCPUs (AMD EPYC), summing to 13 min.", "HSE06 single point (12 atoms, 45 k-points, spin-polarised): 1.9 min on 16 vCPUs (AMD EPYC).", "HSE06 DFPT permittivity and Born charges with their ground state (12 atoms, 45 k-points, further k-points of its own for the field's response, spin-polarised): 1.9 min on 32 vCPUs (AMD EPYC).", "PBEsol+U single point, 5 runs (12 atoms, spin-polarised): from 7 s (32 k-points, light settings) to 28 s (256 k-points) on 4 vCPUs (AMD EPYC), summing to 65 s.", "PBEsol+U search for the lowest filling of the orbitals, 2 runs (12 atoms, 3×3×3 k-mesh, spin-polarised, light settings): 7 to 21 s each on 4 vCPUs (AMD EPYC).", "PBEsol+U relaxation, 2 runs (12 atoms, spin-polarised): 12 s (240 k-points, 2 steps) and 20 s (5×5×5 k-mesh, 7 steps) on 16 vCPUs (AMD EPYC).", "PBEsol+U single point with band energies (12 atoms, 240 k-points, bands at 151 k-points, spin-polarised): 19 s on 16 vCPUs (AMD EPYC).", "PBEsol+U single point with band energies (12 atoms, 240 k-points, bands at 24 k-points, spin-polarised): 25 s on 4 vCPUs (AMD EPYC).", "PBEsol+U DFPT Γ-point phonons, permittivity and Born charges with their ground state (12 atoms, 240 k-points, further k-points of its own for the field's response, spin-polarised): 1.7 min on 16 vCPUs (AMD EPYC).", "Together these used 7.1 vCPU-hours."]}}